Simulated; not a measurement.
{"formula": "Pd2Au2Zn", "space_group": "C2/m", "property": "optical response and colour of a metal", "method": {"name": "r²SCAN", "program": "dft", "known_error": "In our tests on 21 metals, its reflectance near 633 nm missed the measured one by 4 percentage points in the median, but by 19 to 28 in copper, TiN and AuAl₂, and in an earlier test by 38 in VN."}, "notes": ["The spectrum is that of independent particles, without local fields or spin–orbit coupling. The free electrons' damping isn't calculated, but taken as 0.1 eV. The transitions between bands are smeared by 0.1 eV, and their lifetimes, which would smooth peaks and dips, are left out.", "A reflectance is a flat surface's at normal incidence, and the colour is that of its mirror reflection in daylight. They and ε are means over polarisations. The film is free-standing and has that mean ε, and the sunlight is AM1.5G. The sphere is far smaller than the wavelength, and a value for a range is a mean over photon energy.", "r²SCAN puts the filled d bands of Au too high, so any transitions from them begin too low, in a true metal by some tenths of an eV.", "The lowest plasmon is taken as the first energy at which ε₁ rises through zero with an ε₂ under 2, or under 5 if that zero is sharp."], "structure": {"cell": {"a": 8.903, "b": 3.912, "c": 9.001, "beta": 89.54}, "sites": [["Pd", "4i", 0.0536, 0, 0.3462], ["Pd", "4i", 0.1509, 0, 0.052], ["Au", "4i", 0.3499, 0, 0.4487], ["Au", "4i", 0.4455, 0, 0.1505], ["Zn", "4i", 0.2559, 0, 0.7582]], "relaxed_in": "r²SCAN", "starting_structure": "a calculated one from the Alexandria database"}, "values": {"unscreened_plasma_energy_of_free_electrons_eV": 6.22, "least_unscreened_plasma_energy_over_polarisations_eV": 5.54, "polarisation_of_plasmon_and_onset": "in the direction in which the crystal conducts best", "lowest_plasmon_eV": null, "interband_onset_eV": null, "reflectance_percent": {"450 nm": 52, "550 nm": 56, "633 nm": 60, "650 nm": 61}, "permittivity_at_633_nm": {"ε1": -7.0, "ε2": 14}, "interband_ε2": {"0.5 eV": 59, "0.75 eV": 25, "1 eV": 18, "1.25 eV": 17, "1.5 eV": 16, "2 eV": 14, "3 eV": 9.7, "5 eV": 5.5}, "plasmonic_quality_−ε1/ε2_at_633_nm": 0.49, "colour_CIELAB": {"L*": 80, "a*": 1, "b*": 5, "C*": 5}, "sunlight_absorbed_by_an_opaque_piece_percent": 33, "daylight_through_a_10_nm_film_percent": 31, "width_of_hyperbolic_range_eV": 0.0, "absorption_of_a_small_sphere_in_water_um2_per_um3": {"400 to 700 nm": 22, "700 to 1350 nm": 5.4}, "mean_interband_ε2_from_800_to_2500_nm": 23}, "ground_state": {"method": "r²SCAN", "program": "dft", "energy_above_hull_meV_per_atom": 61, "magnetic_order": "none"}, "notes_on_the_results": {"notes": ["The free electrons' plasma energy is 6.22 eV (6.9 at 5° from a, 6.1 along b and 5.5 nearly perpendicular to the ab plane). The plasmon is given for light polarised in the direction in which the crystal conducts best. That polarisation's ε₁ first rises through zero at 6.22 eV, but with an ε₂ of 4.6 that is too damped to count as a plasmon. With such a loss a zero counts only if its width is under a fifth of its energy, and this one's width is more than that energy. That polarisation has no plasmon up to 24 eV.", "For light polarised in the direction in which the crystal conducts best, the ε₂ of the transitions between bands is already over 1 at 0.3 eV, the lowest energy that is looked at, so no onset is given.", "At 633 nm, depending on the polarisation, the reflectance runs from 58 to 62%, a contrast of 4 points.", "The absorption of a small sphere of it in water has no strong, clear peak between 0.5 and 5 eV, but rises to 77 μm² per μm³ by 5 eV. The sphere's plasmon needs ε₁ near −3.5 and a small ε₂.", "From 6.35 eV to 7.28 eV, ε₁ is negative for one polarisation and positive for another, and that is the widest of several such stretches. But to count as hyperbolic it has to be larger in size than ε₂ in both, and no such range is 0.05 eV wide. Within that stretch it comes nearest at 6.56 eV, where ε is −0.22 + 4.4i at 28° from c and 0.23 + 4.4i along b.", "The remaining notes are on the crystal's structure and ground state.", "The crystal lies 61 meV per atom above another structure of this formula, one built by analogy with a form of Pd₂Ag₂Zn, in space group I4/mmm."]}, "run_times": {"this_property": ["r²SCAN single point with independent-particle optics (10 atoms, 384 k-points, 192-point k-mesh for the optics, 156 bands, k·p interpolation between the k-points): 4.1 min on 4 vCPUs (Intel Xeon)."]}}